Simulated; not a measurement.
{"formula": "Hg2SO4", "space_group": "P2/c", "property": "relaxed structure and ground state", "method": {"name": "HSEsol", "program": "dft", "in_general": "The crystal is relaxed with density functional theory in a plane-wave PAW code, using HSEsol, a hybrid of PBEsol with a quarter of exact exchange at short range, with spin. DFT starts from a learned potential's guess (PET-MAD or PET-OMat) where that lies near the starting structure, and from the starting structure too where the guess goes far. A few collinear magnetic orders are tried wherever a moment survives, and the relaxation keeps the starting symmetry unless such an order lowers it. All this is at 0 K, for perfectly ordered crystals, without zero-point energy, spin–orbit coupling, a Hubbard U or long-range dispersion forces. Here r²SCAN relaxes each crystal first and searches its magnetic orders. HSEsol then relaxes it again on a coarser k-mesh, and its energy is corrected to the usual mesh by the change that r²SCAN shows between the two. In HSE06, where we tested it, that leaves an error of about 2 meV per atom in an insulator, and up to 20 in a metal. Where both functionals give a crystal no moments and a gap of over 0.15 eV, and r²SCAN shows that the coarser mesh displaces its structure, that is corrected in the same way.", "caveats": ["HSEsol keeps HSE06's screening length, which HSE06's authors chose partly by its agreement with 13 solids' measured band gaps, and this crystal may have been among them."]}, "structure": {"cell": {"a": 6.249, "b": 4.475, "c": 8.342, "beta": 92.69}, "sites": [["Hg", "4g", 0.3075, 0.0662, 0.0226], ["S", "2e", 0, 0.4322, 0.25], ["O", "4g", 0.0062, 0.2316, 0.1058], ["O", "4g", 0.1958, 0.3942, 0.763]], "relaxed_in": "HSEsol", "starting_structure": "a measured one from the Crystallography Open Database", "before_relaxation": {"space_group": "P2/c", "cell": {"a": 6.277, "b": 4.429, "c": 8.36, "beta": 91.7}, "sites": [["Hg", "4g", 0.3068, 0.0529, 0.0203], ["S", "2e", 0, 0.4326, 0.25], ["O", "4g", 0.0038, 0.228, 0.1058], ["O", "4g", 0.1943, 0.3901, 0.7586]]}}, "values": {"volume_Å3_per_atom": 16.65, "density_g_per_cm3": 7.09, "formation_energy_eV_per_atom": -1.062, "band_gap_eV": 3.24, "least_direct_gap_eV": 4.13, "magnetic_order": "none"}, "measured": ["Measured at 295 K: a = 6.277 Å, b = 4.429 Å, c = 8.360 Å and β = 91.70° (Weil, Acta Crystallographica E, 2014; COD 2239823). The relaxed volume is 0.3% larger. In the measured cell, the relaxed fractional coordinates put every atom within 0.07 Å of its measured place."], "notes_on_the_results": {"notes": ["Relaxed Hg₂SO₄: space group P2/c, 14 atoms in the primitive cell, 16.65 Å³ per atom, 7.09 g/cm³", "Neighbours: Hg has 3 O (1 at 2.17, 1 at 2.56 and 1 at 2.68 Å) and 1 Hg at 2.52 Å [HgO₃, with angles of 70, 77 and 83°; 1 more O at 2.98 Å]. S has 4 O (2 at 1.45 and 2 at 1.50 Å). O1 has 1 S at 1.50 Å and 2 Hg at 2.17 and 2.56 Å. O2 has 1 S at 1.45 Å and 1 Hg at 2.68 Å (S–O–Hg 123°).", "The strongest bonds, judged by their lengths, form chains, and the shortest contact between those is Hg–O at 2.56 Å.", "Formation energy: −1.062 eV per atom, from solid Hg (space group R-3m), orthorhombic S₈ (space group Fddd) and O₂ molecules.", "Magnetism: no moments.", "r²SCAN had relaxed the crystal to 16.91 Å³ per atom.", "Band gap (HSEsol): 3.24 eV, indirect, from the zone-boundary point k = (0.5, 0.5, 0) to the zone-boundary point k = (0.5, 0, 0). The least direct gap is 4.13 eV, at a point near k = (0.5, 0.1, 0). On this structure r²SCAN's gap is 2.57 eV, and its least direct gap is 3.36 eV. Here k is in the reciprocal axes of the conventional cell."]}, "run_times": {"this_calculation": ["r²SCAN single point, 3 runs (14 atoms): from 5 s (30 k-points) to 12 s (168 k-points) on 4 vCPUs (AMD EPYC), summing to 27 s.", "r²SCAN relaxation, 2 runs (14 atoms): 7 s (168 k-points, 2 steps) and 9 s (48 k-points, 8 steps) on 16 vCPUs (AMD EPYC).", "HSEsol relaxation (14 atoms, 30 k-points, 9 steps): 3.6 min on 16 vCPUs (AMD EPYC).", "r²SCAN single point with band energies (14 atoms, 48 k-points, bands at 94 k-points): 21 s on 16 vCPUs (AMD EPYC).", "r²SCAN single point with band energies (14 atoms, 48 k-points, bands at 28 k-points): 8 s on 4 vCPUs (AMD EPYC).", "HSEsol single point with band energies (14 atoms, 48 k-points, bands at 2 k-points): 74 s on 16 vCPUs (AMD EPYC).", "Together these used 89 vCPU-minutes."]}}